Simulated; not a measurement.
{"material": "amorphous Si₃₈Al₃₇Ca₂₅ oxide", "nominal_atomic_percent": {"Al": 14.42, "Ca": 9.75, "O": 61.01, "Si": 14.81}, "how_its_cells_were_made": "The learned potential PET-MAD-S 1.6 cooled 6 melts of about 100 atoms (starting temperature 4100 to 4300 K) at 90 to 94 K/ps, with its pressure corrected to DFT's, to 45% of their starting temperature, and then to 300 K in a few ps. VASP, in r²SCAN+rVV10 without spin, then relaxed each glass's atoms and volume at 0 K. Springs kept the hot anions from pairing. So fast a quench leaves more disorder than a real glass has, and the composition may really crystallise or unmix.", "cell": "Number 2 of 6. One cell's values scatter about the glass's.", "atoms_in_the_cell": {"Al": 14, "Ca": 10, "O": 61, "Si": 15}, "structure": {"method": "A learned potential's quench, last relaxed in r²SCAN+rVV10 by our DFT code.", "cubic_cell_side_angstrom": 11.055, "positions_angstrom": {"Al": [[4.53, 3.92, 2.3], [10.12, 9.2, 6.58], [8.75, 9.41, 9.48], [3.64, 6.58, 2.91], [4.86, 8.36, 0.99], [0.6, 5.34, 9.55], [0.82, 0.74, 0.59], [6.86, 2.74, 0.68], [2.19, 1.91, 3.44], [3.28, 1.0, 8.08], [8.73, 0.52, 0.7], [1.41, 5.05, 4.5], [9.23, 2.66, 2.82], [3.63, 7.5, 9.03]], "Ca": [[6.27, 0.24, 9.32], [3.27, 4.53, 7.7], [3.95, 0.43, 0.54], [7.0, 5.65, 2.91], [1.17, 3.67, 1.31], [9.27, 1.62, 6.55], [1.43, 9.79, 8.55], [0.34, 7.74, 3.72], [9.82, 9.12, 1.81], [8.6, 3.97, 8.43]], "O": [[5.86, 1.58, 11.01], [0.79, 8.28, 1.34], [6.47, 9.74, 3.81], [4.57, 8.04, 3.13], [4.01, 2.41, 3.21], [7.06, 2.23, 7.59], [8.2, 1.96, 1.56], [6.61, 7.34, 4.64], [0.4, 8.03, 6.14], [6.17, 3.84, 1.81], [4.19, 0.32, 4.61], [3.07, 10.69, 6.92], [4.0, 0.25, 9.41], [8.45, 5.99, 5.51], [8.57, 3.97, 3.81], [1.58, 1.32, 8.28], [9.99, 3.77, 1.53], [5.15, 7.21, 7.99], [1.49, 5.52, 0.02], [3.75, 6.7, 1.1], [9.0, 7.56, 3.46], [1.38, 0.88, 4.53], [4.71, 8.99, 5.61], [1.69, 3.57, 3.63], [1.86, 5.59, 6.17], [8.63, 8.63, 5.93], [4.28, 2.39, 7.38], [6.12, 0.98, 2.86], [4.97, 8.25, 10.17], [7.13, 9.05, 8.77], [5.6, 0.22, 6.78], [3.3, 9.28, 1.12], [2.26, 8.16, 10.04], [2.57, 7.7, 7.59], [6.5, 7.42, 1.22], [8.41, 11.01, 10.15], [1.34, 3.89, 8.78], [8.49, 5.87, 0.95], [10.76, 5.36, 4.47], [10.36, 0.29, 1.16], [5.84, 2.32, 5.18], [10.07, 4.9, 10.1], [1.95, 1.43, 1.76], [8.06, 10.45, 1.88], [7.96, 3.67, 10.67], [0.39, 6.42, 8.24], [10.09, 9.4, 8.34], [10.9, 9.91, 3.62], [2.06, 6.35, 3.52], [5.61, 9.99, 1.25], [0.72, 2.18, 10.62], [3.44, 4.16, 0.91], [1.45, 10.41, 10.81], [9.92, 1.48, 3.97], [10.47, 10.85, 5.97], [10.17, 2.32, 8.49], [4.63, 5.25, 3.38], [3.61, 5.73, 9.63], [9.48, 3.78, 6.32], [8.77, 8.28, 10.9], [7.1, 6.62, 9.79]], "Si": [[6.57, 10.52, 2.4], [9.37, 4.73, 5.04], [1.28, 6.93, 7.0], [5.12, 1.49, 3.99], [9.17, 4.5, 0.32], [3.11, 5.56, 0.11], [5.75, 1.89, 6.77], [10.95, 0.22, 4.42], [0.62, 2.41, 9.01], [7.7, 7.1, 0.19], [5.56, 8.51, 4.31], [4.35, 10.5, 6.0], [1.9, 8.92, 0.39], [8.27, 7.49, 4.88], [6.16, 7.79, 9.07]]}}, "density": {"method": "The volume that VASP's r²SCAN+rVV10 gave after the learned potential's quench.", "known_error": "It was 4% from the measured density (root mean square) in 45 oxide glasses and dense films.", "g_per_cm3": 2.67}, "thermal_conductivity": {"method": "Calculated by the harmonic theory of Allen and Feldman, in r²SCAN+rVV10 without spin, by our plane-wave PAW DFT code. That relaxed the cell's atoms again at its volume, to 0.003 eV/Å, and found its force constants by perturbation theory, at 500 eV and Γ. They were interpolated to 4×4×4 wavevectors, with the long-ranged forces of the Born charges. A mode's diffusivity sums its couplings to the others by the heat flux, and we gave that sum's delta function a Gaussian's standard deviation of 1.4 meV, which is four spacings of the lower half of the modes. The modes have Bose–Einstein statistics, and the structure is frozen at every temperature. Anharmonicity, the long free paths of sound waves, any electrons' heat and a film's interfaces are left out.", "known_error": "It usually reads low, and it failed its check on films. For about 55 bulk oxide glasses at room temperature, it gave a median 0.8 of the measured value, and 0.65 to 1.1 for eight in ten. About a quarter of those were measured as diffusivities, which we multiplied by our own heat capacities. For 19 oxide and nitride films the median was 0.8 too, but that range was 0.5 to 1.6, and it predicted the changes between one laboratory's films no better than assuming none. In–Zn and In–Ga–Zn oxides read 0.45 to 0.75, and no oxide of Hf or Zr could be checked. Other temperatures are nearly unchecked, and the cold values can be much lower still, as Si₃N₄'s was at 100 K.", "at_300_k_w_per_m_k": 0.932, "along_x_y_and_z_at_300_k_w_per_m_k": [0.977, 0.986, 0.831], "by_temperature_w_per_m_k": {"100 K": 0.451, "150 K": 0.643, "200 K": 0.775, "250 K": 0.866, "300 K": 0.932, "400 K": 1.02, "500 K": 1.07, "600 K": 1.1}}, "dielectric_response": {"method": "Perturbation theory in r²SCAN+rVV10 by our DFT code, on a shifted 2×2×2 mesh, with the ions' part from the harmonic modes at Γ. One soft mode can dominate that part in a cell.", "known_error": "These weren't themselves checked against measurements. In 356 oxide cells both constants were a median 2% above those of a method in VASP, whose static constant erred by about 25% against measured oxides. That one was 1.6 to 1.8 times too high for five of nine films with much La or Zr, and only 0.4 to 0.6 of the four highest measured constants, those of Nb₂O₅, SrTa₂O₆, LaLuO₃ and a bismuth borate.", "electronic_dielectric_constant": 2.53, "static_dielectric_constant": 6.3, "mean_born_charges_e": {"Al": 2.62, "Ca": 2.33, "O": -1.73, "Si": 3.04}}, "run_times": ["r²SCAN+rVV10 relaxation, perturbation theory with a field and Allen–Feldman sums in our DFT code (100 atoms): 430 s on 16 vCPUs (AMD EPYC)."]}